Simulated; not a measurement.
{"formula": "NiAl", "space_group": "Pm-3m", "property": "relaxed structure and ground state", "method": {"name": "OFR2", "program": "VASP 6.6.1", "in_general": "The crystal is relaxed with density functional theory in VASP, a plane-wave PAW code, using OFR2, a meta-GGA functional that takes the density's Laplacian in place of the orbitals' kinetic energy, with spin. DFT starts from a learned potential's guess (PET-MAD or PET-OMat) where that lies near the starting structure, and from the starting structure too where the guess goes far. A few collinear magnetic orders are tried wherever a moment survives, and the relaxation keeps the starting symmetry unless such an order lowers it. All this is at 0 K, for perfectly ordered crystals, without zero-point energy, spin–orbit coupling, a Hubbard U or long-range dispersion forces. VASP gives the energies, forces and stresses, and our own optimiser moves the atoms and the cell, with the stress corrected for the finite cutoff. In our tests 14 of 17 magnets with up to four atoms gave a result, for 4 to 38 core-hours each, and most larger ones hadn't after three hours on 16 CPUs. Its stress missed its energy's slope by enough to move the volumes of elemental H, Mn and Fe by 4 to 5%, and its forces on Zr were noisy by up to 0.08 eV/Å. Two elements that it doesn't take here converged in it to energies that seem too low by over 0.1 eV per atom, and a compound could do the same.", "caveats": ["In our tests this functional took one or more elements, which it isn't run on, to energies that seem too low by over 0.1 eV per atom. A compound could do the same."]}, "values": {"volume_Å3_per_atom": 11.68, "density_g_per_cm3": 6.09, "formation_energy_eV_per_atom": -0.652, "band_gap_eV": 0.0, "magnetic_order": "none"}, "structure": {"cell": {"a": 2.859}, "sites": [["Ni", "1a", 0, 0, 0], ["Al", "1b", 0.5, 0.5, 0.5]], "relaxed_in": "OFR2", "starting_structure": "a measured one from the Crystallography Open Database", "before_relaxation": {"space_group": "Pm-3m", "cell": {"a": 2.881}, "sites": [["Ni", "1a", 0, 0, 0], ["Al", "1b", 0.5, 0.5, 0.5]]}}, "measured": ["Measured at an unlisted temperature: a = 2.881 Å (Wyckoff, Crystal Structures, volume 1, 1963; COD 9008802). The relaxed volume is 2.3% smaller."], "notes_on_the_results": {"notes": ["Relaxed NiAl: space group Pm-3m, 2 atoms in the primitive cell, 11.68 Å³ per atom, 6.09 g/cm³", "Neighbours: Ni has 8 Al at 2.48 Å and 6 Ni at 2.86 Å. Al has 8 Ni at 2.48 Å and 6 Al at 2.86 Å.", "Formation energy: −0.652 eV per atom, from ferromagnetic fcc Ni (space group Fm-3m) and fcc Al (space group Fm-3m).", "Magnetism: no moments. No lower state came from starting with parallel spins.", "Band gap (OFR2): none, so it is a metal. The density of states at the Fermi level, averaged over about 0.1 eV, is 0.41 per eV per atom."]}, "run_times": {"this_calculation": ["VASP, OFR2 single point, 4 runs (2 atoms, light settings): from 27 s (13×13×13 k-mesh) to 3.2 min (13×13×13 k-mesh, spin-polarised) on 4 vCPUs, summing to 5.8 min.", "The learned potential PET-OMat, finite-difference Hessian to precondition DFT's relaxation, 2 runs (2 atoms): 9 to 10 s each on 4 vCPUs (AMD EPYC).", "VASP, OFR2 relaxation, 2 runs (2 atoms, 3 steps): 1.7 min (2,048 k-points) and 2.1 min (4,394 k-points) on 4 vCPUs.", "VASP, OFR2 single point with band energies (2 atoms, 2,048 k-points, bands at 176 k-points): 65 s on 4 vCPUs (Intel Xeon).", "Together these used 44 vCPU-minutes."]}}